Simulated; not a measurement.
{"molecule": "Ni(NMe2)", "what": "How (dimethylamido)nickel ionises, takes up an electron and breaks into ions, in the gas", "formula": "C2H6NNi", "ligands": {"NMe2": "dimethylamido"}, "about": "Each species is calculated as one molecule in vacuum, in its lowest form found. Molecules are chosen to fill series, and some have never been made.", "series": ["The ions of M(NMe2), in the gas", "The ions of NiX, in the gas", "Ions by the loss of NMe2 from M(NMe2), in the gas", "Ions by the loss of X from NiX, in the gas"], "method": {"program": "PySCF 2.15.1, with density fitting. Our own code converges most of its orbitals, by direct minimisation, moves the atoms, and does some of its sums in a faster order.", "structures": "Relaxed in ωB97X-D3(BJ) and def2-TZVP (def2-SVP on C and H past 12 atoms), with core potentials beyond Kr, and with diffuse s and p functions for an anion. Differences of its forces gave the harmonic vibrations. Hirshfeld's charges and spins rest on spherical, spin-restricted Hartree–Fock atoms in their ground configurations, with fractional fillings.", "search": "A neutral's shapes, conformers and spins were searched with the learned potential OrbMol-v2, and then with DFT. Each ion was relaxed in its likely spins, first in def2-SVP, from the neutral's structure, from forms that the potential proposed and, with up to 8 atoms, from stretched and bent ones. NMe2⁺ also started with a hydrogen moved on to the radical's N, O or S. An ion is given in the lowest form that any start reached, even if its bonds changed. Other isomers weren't searched for, and may lie lower.", "energies": "Differences of single points on those structures, with all electrons and scalar relativity (X2C), in x2c-TZVPPall with diffuse s, p and d functions (on H, x2c-TZVPall with a diffuse s). Each electronic state is the lowest found in ωB97X-D3(BJ), and the other methods start from it. Open shells are unrestricted, and so is a singlet where that was found to lower it. The main method is ωB97M-V, whose VV10 term is added after convergence, and B2GP-PLYP is a double hybrid. Each species has the spin that is lowest in ωB97M-V, unless all three other functionals put another lower. PBE0, and r²SCAN more so, tend to spread a hole or an extra electron too widely, which makes such ions too stable. An anion counts only if it holds its electron, in ωB97M-V and at its own structure, since the energy of one that doesn't depends on the basis.", "CCSD(T)": "On BHandHLYP's determinant of the same state, in x2c-QZVPPall with diffuse s to f functions (on H, x2c-TZVPPall with diffuse s and p). The empty orbitals are cut to the natural ones with fillings over about 10⁻⁴, and MP2 adds the rest. The valence is correlated, with the outer core of groups 1 to 12 and the filled d shell of groups 13 and 14. It isn't extrapolated to a complete basis.", "shared_terms": "Every method's value includes the same spin–orbit shift, from two-component X2C with Boettger's screening, in a split-valence basis, with 30% exact and 70% non-collinear Slater exchange, whose spin part is scaled where a transition metal's spin would otherwise change. In tests that scaling itself lowered a state by up to 0.14 eV (2% of an ionisation energy), and which states had it isn't recorded. The shift can also miss much of a degenerate level's lowering, which matters most in small radicals of heavy metals. Adiabatic values and thresholds are for 0 K, with the same unscaled zero-point energies. Vertical ones have none. An affinity is positive where the anion lies below the neutral.", "neutrals_whose_search_was_refined_in_PBE0-D3(BJ)_in_dft": ["NMe2"]}, "checks_against_measurements": ["On 24 measured vertical ionisation energies of transition metals' compounds (d⁰ and d¹⁰ halides and oxides, metallocenes and two carbonyls), ωB97M-V is off by a mean of 0.22 eV (2.3%), which passes the limit of 5% that was set beforehand, as do its trends. It had no case like this one, so this counts as unchecked.", "On 23 measured adiabatic ionisation energies of transition metals' compounds (small oxides, carbonyls, Cp compounds and three monofluorides), ωB97M-V is off by a mean of 0.22 eV (2.9%), which passes the limit of 5% that was set beforehand, as do its trends. It had no case like this one, so this counts as unchecked.", "On 36 measured adiabatic electron affinities of transition metals' compounds (mostly oxides and carbonyls, with only two halides), ωB97M-V is off by a mean of 0.20 eV (9.8%), which passes the limit of 12% that was set beforehand, as do its trends. It had no case like this one, so this counts as unchecked.", "On 14 measured vertical detachment energies (two thirds of them of metal halides' closed-shell anions), ωB97M-V is off by a mean of 0.13 eV (2.7%), but that is too few to judge. It gave no value for 1 more. Its mean signed error is -2.0%, and its largest is 0.22 eV. Its differences between related molecules are 17% off, and 5 of the 5 that are clearly not zero have the right sign. The other methods' mean errors are PBE0-D3(BJ) 11.1% on 14, r²SCAN-D4 15.0% on 14, B2GP-PLYP-D3(BJ) 5.4% on 14, CCSD(T) 1.2% on 14.", "On 16 measured thresholds of dissociative ionisation (of halomethanes, three hydrides and three carbonyls), ωB97M-V is off by a mean of 0.25 eV (2.1%), which passes the limit of 3% that was set beforehand, as do its trends. It had no case like this one, so this counts as unchecked.", "Vertical affinities and the other thresholds have no check of their own."], "check_of_the_search": "120 of these molecules, of up to 25 atoms, were drawn at random and calculated again from other starts, with twice the search. Of 63 main-group ones, 59 kept their ionisation energies and adiabatic affinity within 0.05 eV (about 0.5% of an ionisation energy), and in 1 a value changed by over 0.2 eV or only one search found the ion. Of 57 with a transition metal, 54 kept their ionisation energies and adiabatic affinity within 0.05 eV (about 0.5% of an ionisation energy), and in none a value changed by over 0.2 eV or only one search found the ion.", "check_in_a_second_code": "Psi4 1.11 repeated ωB97M-V's single points for 56 small molecules drawn at random, from its own first guess and with no search for the electronic state. Of 99 adiabatic ionisation energies and affinities, 88 agree within 0.02 eV (about 0.2% of an ionisation energy, or 1% of an affinity), and 9 differ by over 0.1 eV. In 8 of those Psi4's total energies are the higher, as they would be if it stopped in a higher state. The median difference is 0.3 meV. ", "doubts": ["Some of these results are doubtful; see the notes after them."], "ionisation": {"vertical_ionisation_energy": {"eV": {"ωB97M-V": 6.77, "PBE0-D3(BJ)": 6.7, "r²SCAN-D4": 6.88, "B2GP-PLYP-D3(BJ)": 5.93, "CCSD(T)": 6.81}, "agreement": "They agree on its sign, and span 0.95 eV (14% of ωB97M-V's).", "of_which_eV": {"spin–orbit": -0.01}}, "adiabatic_ionisation_energy": {"eV": {"ωB97M-V": 6.7, "PBE0-D3(BJ)": 6.66, "r²SCAN-D4": 6.88, "B2GP-PLYP-D3(BJ)": 5.87, "CCSD(T)": 6.8}, "agreement": "They agree on its sign, and span 1.01 eV (15% of ωB97M-V's).", "of_which_eV": {"zero-point": -0.02, "spin–orbit": -0.02}}, "the_ion's_relaxation_from_the_neutral's_structure_in_ωB97M-V_eV": -0.04, "the_orbital_that_is_emptied_in_ωB97M-V": {"percent_on": {"Ni 3d": 61, "Ni 4s": 36}, "rms_radius_Å": 1.2, "without_that_electron_it_is_a": "triplet"}}, "attachment": {"vertical_electron_affinity": {"eV": {"ωB97M-V": 0.65, "PBE0-D3(BJ)": 0.77, "r²SCAN-D4": 0.78, "B2GP-PLYP-D3(BJ)": 0.87, "CCSD(T)": 0.83}, "agreement": "They agree on its sign, and span 0.22 eV (34% of ωB97M-V's).", "of_which_eV": {"spin–orbit": 0.0}}, "adiabatic_electron_affinity": {"eV": {"ωB97M-V": 0.78, "PBE0-D3(BJ)": 0.88, "r²SCAN-D4": 0.85, "B2GP-PLYP-D3(BJ)": 0.97, "CCSD(T)": 0.85}, "agreement": "They agree on its sign, and span 0.19 eV (24% of ωB97M-V's).", "of_which_eV": {"zero-point": 0.05, "spin–orbit": 0.01}}, "anion's_vertical_detachment_energy": {"eV": {"ωB97M-V": 0.86, "PBE0-D3(BJ)": 0.97, "r²SCAN-D4": 0.97, "B2GP-PLYP-D3(BJ)": 1.13, "CCSD(T)": 1.05}, "agreement": "They agree on its sign, and span 0.27 eV (31% of ωB97M-V's).", "of_which_eV": {"spin–orbit": 0.0}}, "the_ion's_relaxation_from_the_neutral's_structure_in_ωB97M-V_eV": -0.08, "the_extra_electron's_orbital_in_the_relaxed_anion_in_ωB97M-V": {"percent_on": {"Ni 4s": 61, "N 2p": 6, "N 2s": 4, "beyond the free atoms' filled and partly filled shells": 24}, "rms_radius_Å": 2.2, "without_that_electron_it_is_a": "doublet"}}, "breaking": {"a_threshold_is": "The least energy that an electron has to bring, for two parts at rest in their lowest forms. An ion can appear later than that, since no barrier or rate of breaking is calculated, and attachment happens only at the molecule's resonances, which aren't calculated either. A negative threshold means that the step gives out energy. To break a bond into neutrals or an ion pair, an electron usually has to excite the molecule first, which can take several eV more than the energy given. Only the breaks that are listed were calculated, and another, such as one within a ligand or the loss of H2 or HX, may need less.", "breaks": [{"parts": [{"species": "Ni", "name": "nickel atom", "spins": {"Ni": "triplet", "Ni⁺": "doublet", "Ni⁻": "doublet"}, "in_ωB97M-V_eV": {"adiabatic ionisation energy": 7.5, "adiabatic electron affinity": 1.06}}, {"species": "NMe2", "name": "dimethylaminyl radical", "spins": {"NMe2": "doublet", "NMe2⁺": "singlet", "NMe2⁻": "singlet"}, "in_ωB97M-V_eV": {"adiabatic ionisation energy, to NMe2⁺ (rearranged)": 5.76, "adiabatic electron affinity": 0.47}, "notes": ["NMe2⁺ has 1 stretched or broken C–H bond (1.97 Å) and 1 new N–H contact at a bonding distance (1.02 Å).", "In the search's def2-SVP, the lowest form with the neutral's bonds is a triplet 3.2 eV higher, which may not be a minimum."]}], "thresholds": [{"bond dissociation energy at 0 K": "Ni(NMe2) → Ni + NMe2", "eV": {"ωB97M-V": 2.24, "PBE0-D3(BJ)": 2.08, "r²SCAN-D4": 2.35, "B2GP-PLYP-D3(BJ)": 1.32, "CCSD(T)": 2.44}, "agreement": "They agree on its sign, and span 1.12 eV (50% of ωB97M-V's).", "of_which_eV": {"zero-point": -0.09, "spin–orbit": -0.01}}, {"dissociative ionisation": "e⁻ + Ni(NMe2) → Ni⁺ + NMe2 + 2 e⁻", "eV": {"ωB97M-V": 9.75, "PBE0-D3(BJ)": 9.91, "r²SCAN-D4": 10.63, "B2GP-PLYP-D3(BJ)": 8.97, "CCSD(T)": 10.03}, "agreement": "They agree on its sign, and span 1.66 eV (17% of ωB97M-V's).", "of_which_eV": {"zero-point": -0.09, "spin–orbit": -0.04}, "dissociation_energy_of_Ni(NMe2)⁺_into_these_in_ωB97M-V_eV": 3.04}, {"dissociative ionisation": "e⁻ + Ni(NMe2) → Ni + NMe2⁺ (rearranged) + 2 e⁻", "eV": {"ωB97M-V": 8.0, "PBE0-D3(BJ)": 7.97, "r²SCAN-D4": 8.34, "B2GP-PLYP-D3(BJ)": 7.06, "CCSD(T)": 8.17}, "agreement": "They agree on its sign, and span 1.28 eV (16% of ωB97M-V's).", "of_which_eV": {"zero-point": 0.05, "spin–orbit": -0.01}, "dissociation_energy_of_Ni(NMe2)⁺_into_these_in_ωB97M-V_eV": 1.3}, {"dissociative attachment": "e⁻ + Ni(NMe2) → Ni⁻ + NMe2", "eV": {"ωB97M-V": 1.18, "PBE0-D3(BJ)": 1.08, "r²SCAN-D4": 1.37, "B2GP-PLYP-D3(BJ)": 0.33, "CCSD(T)": 1.26}, "agreement": "They agree on its sign, and span 1.04 eV (88% of ωB97M-V's).", "of_which_eV": {"zero-point": -0.09, "spin–orbit": -0.03}, "dissociation_energy_of_Ni(NMe2)⁻_into_these_in_ωB97M-V_eV": 1.96}, {"dissociative attachment": "e⁻ + Ni(NMe2) → Ni + NMe2⁻", "eV": {"ωB97M-V": 1.78, "PBE0-D3(BJ)": 1.68, "r²SCAN-D4": 1.95, "B2GP-PLYP-D3(BJ)": 0.86, "CCSD(T)": 1.93}, "agreement": "They agree on its sign, and span 1.09 eV (61% of ωB97M-V's).", "of_which_eV": {"zero-point": -0.17, "spin–orbit": -0.01}, "dissociation_energy_of_Ni(NMe2)⁻_into_these_in_ωB97M-V_eV": 2.55}, {"ion pair": "e⁻ + Ni(NMe2) → Ni⁻ + NMe2⁺ (rearranged) + e⁻", "eV": {"ωB97M-V": 6.94, "PBE0-D3(BJ)": 6.96, "r²SCAN-D4": 7.36, "B2GP-PLYP-D3(BJ)": 6.06, "CCSD(T)": 6.99}, "agreement": "They agree on its sign, and span 1.30 eV (19% of ωB97M-V's).", "of_which_eV": {"zero-point": 0.05, "spin–orbit": -0.03}}]}], "notes": ["In ωB97M-V the lowest dissociative ionisation here is e⁻ + Ni(NMe2) → Ni + NMe2⁺ (rearranged) + 2 e⁻, at 8.00 eV. It's the lowest in the other methods too.", "Of the thresholds given, the lowest whose ion keeps its own bonds is e⁻ + Ni(NMe2) → Ni⁺ + NMe2 + 2 e⁻, at 9.75 eV.", "In ωB97M-V the lowest dissociative attachment here is e⁻ + Ni(NMe2) → Ni⁻ + NMe2, at 1.18 eV. It's the lowest in the other methods too."]}, "structures": [{"species": "Ni(NMe2)", "spin": "doublet", "⟨S²⟩_in_ωB97M-V": 0.85, "spins_relaxed": ["doublet", "quartet"], "starts_relaxed": {"by the learned potential": 34, "by DFT": 2}, "in_ωB97X-D3(BJ)": {"parts": [{"part": "Ni", "count": 1, "Hirshfeld_charge_e": 0.21, "Hirshfeld_spin": 0.82}, {"part": "NMe2", "count": 1, "distances_Å": {"Ni–N": 1.762}, "Hirshfeld_charge_e": -0.21, "Hirshfeld_spin": 0.18}], "zero_point_energy_eV": 2.213, "atoms_Å": "Ni 0.000 0.000 0.000; C 1.586 -1.982 1.268; N 1.352 -0.589 0.964; C 2.362 0.263 1.550; H 2.564 -2.319 0.888; H 0.818 -2.615 0.819; H 1.581 -2.165 2.355; H 2.386 0.164 2.648; H 2.175 1.312 1.313; H 3.369 0.008 1.181"}}, {"species": "Ni(NMe2)⁺", "spin": "triplet", "⟨S²⟩_in_ωB97M-V": 2.01, "spins_relaxed": ["singlet", "triplet", "quintet"], "electronic_energies_of_other_low_spins_over_this_one_eV": {"singlet": {"ωB97M-V": 0.08, "PBE0-D3(BJ)": 0.11, "r²SCAN-D4": 0.2, "B2GP-PLYP-D3(BJ)": 0.08, "note": "This is a mixture of spins (⟨S²⟩ is 1.01 in ωB97M-V), so the pure singlet's gap may differ much. It's probably about twice as large."}}, "starts_relaxed": {"by the learned potential": 24, "by DFT": 5}, "in_ωB97X-D3(BJ)": {"parts": [{"part": "Ni", "count": 1, "Hirshfeld_charge_e": 0.63, "Hirshfeld_spin": 1.11}, {"part": "NMe2", "count": 1, "distances_Å": {"Ni–N": 1.846}, "Hirshfeld_charge_e": 0.37, "Hirshfeld_spin": 0.89}], "zero_point_energy_eV": 2.193, "atoms_Å": "Ni 0.000 0.000 0.000; C -0.795 2.499 -1.227; N -1.134 1.128 -0.922; C -2.434 0.713 -1.397; H 0.192 2.757 -0.846; H -0.817 2.651 -2.313; H -1.542 3.170 -0.787; H -3.208 1.355 -0.960; H -2.637 -0.326 -1.138; H -2.484 0.832 -2.486"}}, {"species": "Ni(NMe2)⁻", "spin": "triplet", "⟨S²⟩_in_ωB97M-V": 2.02, "spins_relaxed": ["singlet", "triplet"], "electronic_energies_of_other_low_spins_over_this_one_eV": {"singlet": {"ωB97M-V": 0.18, "PBE0-D3(BJ)": 0.24, "r²SCAN-D4": 0.26, "B2GP-PLYP-D3(BJ)": -0.52, "note": "This is a mixture of spins (⟨S²⟩ is 0.88 in ωB97M-V), so the pure singlet's gap may differ much. It's probably about twice as large."}}, "starts_relaxed": {"by the learned potential": 20, "by DFT": 4}, "in_ωB97X-D3(BJ)": {"parts": [{"part": "Ni", "count": 1, "Hirshfeld_charge_e": -0.5, "Hirshfeld_spin": 1.86}, {"part": "NMe2", "count": 1, "distances_Å": {"Ni–N": 1.865}, "Hirshfeld_charge_e": -0.51, "Hirshfeld_spin": 0.14}], "zero_point_energy_eV": 2.167, "atoms_Å": "Ni 0.000 0.000 0.000; C -1.506 2.501 -0.202; N -0.870 1.402 -0.868; C -0.986 1.532 -2.291; H -2.590 2.576 -0.438; H -1.068 3.484 -0.483; H -1.414 2.400 0.884; H -0.498 0.693 -2.796; H -2.044 1.557 -2.633; H -0.522 2.467 -2.675"}}], "notes_on_the_results": {"doubts": ["The double hybrid lies 0.91 eV outside the other functionals' range for e⁻ + Ni(NMe2) → Ni + NMe2⁺ (rearranged) + 2 e⁻ (and over 0.6 eV for the vertical ionisation energy, the adiabatic ionisation energy and 5 more thresholds). Either side may be wrong, as where one determinant describes a species badly.", "In the reference determinant of CCSD(T), Ni(NMe2) is a mixture of spins (⟨S²⟩ is 1.38, against 0.75 for a pure doublet), which makes CCSD(T) and B2GP-PLYP-D3(BJ) less sure.", "In B2GP-PLYP-D3(BJ), Ni(NMe2) slid away from the electronic state that it started in.", "The methods disagree on the spin of Ni(NMe2)⁻: the singlet is lower in B2GP-PLYP-D3(BJ), by up to 0.52 eV. The relaxed Ni(NMe2)⁻ is taken as the triplet in every method.", "In r²SCAN-D4, Ni slid away from the electronic state that it started in.", "In the reference determinant of CCSD(T), Ni(NMe2) at the anion's structure is a mixture of spins (⟨S²⟩ is 1.45, against 0.75 for a pure doublet), which makes CCSD(T) and B2GP-PLYP-D3(BJ) less sure.", "In B2GP-PLYP-D3(BJ), Ni(NMe2) at the anion's structure slid away from the electronic state that it started in."]}, "run_times": ["search over shapes, conformers and spins, with the learned potential OrbMol-v2 (10 atoms): 27 s on 4 vCPUs (AMD EPYC).", "ωB97X-D3(BJ) relaxations of a neutral species, with its vibrations, and its single points in four functionals and with spin–orbit coupling, and its ions at that structure, its Hartree–Fock orbitals and its dipole in small fields, in PySCF, 3 runs (1 to 10 atoms): 98 to 1,395 s each on 4 vCPUs (AMD EPYC, Intel Xeon).", "CCSD(T) in a quadruple-zeta basis, in PySCF, 6 runs (10 atoms): 567 to 1,497 s each on 16 vCPUs (AMD EPYC, Intel Xeon).", "search over the ions' shapes, conformers and spins, with the learned potential OrbMol-v2, 2 runs (9 to 10 atoms): 25 to 78 s each on 4 vCPUs (AMD EPYC).", "ωB97X-D3(BJ) relaxations of a cation, with its vibrations, and its single points in four functionals and with spin–orbit coupling, in PySCF, 3 runs (1 to 10 atoms): 45 to 927 s each on 4 vCPUs (AMD EPYC, Intel Xeon).", "ωB97X-D3(BJ) relaxations of an anion, with its vibrations, and its single points in four functionals and with spin–orbit coupling, in PySCF, 3 runs (1 to 10 atoms): 99 to 1,652 s each on 4 vCPUs (AMD EPYC, Intel Xeon).", "CCSD(T) in a quadruple-zeta basis, in PySCF, 6 runs (1 to 9 atoms): 16 to 250 s each on 4 vCPUs (AMD EPYC, Intel Xeon)."]}